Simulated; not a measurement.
{"formula": "C16H22La2O14P4", "space_group": "P-1", "property": "band gap under pressure", "method": {"name": "r²SCAN+rVV10, from cells of slightly less and more volume with the shape and atoms relaxed, at 0 K", "program": "dft", "known_error": "In our tests of r²SCAN on nine mostly stiff crystals without moments, the gap's dE/d ln V was on average 1.0 eV from the measured one and its dE/dP 7 meV per GPa, though a soft crystal's error per GPa can be many times that."}, "notes": ["The remaining notes are on the crystal's structure and ground state.", "The gap in r²SCAN+rVV10 is typically 20 to 30% too narrow, by our tests."], "structure": {"cell": {"a": 5.675, "b": 9.578, "c": 11.739, "alpha": 104.57, "beta": 96.38, "gamma": 105.55}, "sites": [["La", "2i", 0.141, 0.3206, 0.4975], ["H", "2i", 0.0302, 0.4963, 0.1606], ["H", "2i", 0.0538, 0.2695, 0.8467], ["H", "2i", 0.0988, 0.3287, 0.1626], ["H", "2i", 0.199, 0.64, 0.0407], ["H", "2i", 0.2454, 0.1627, 0.7922], ["H", "2i", 0.2867, 0.8577, 0.04], ["H", "2i", 0.3283, 0.9816, 0.8809], ["H", "2i", 0.3696, 0.8783, 0.668], ["H", "2i", 0.3728, 0.7132, 0.6576], ["H", "2i", 0.4564, 0.8342, 0.3225], ["H", "2i", 0.4632, 0.6874, 0.8922], ["C", "2i", 0.0271, 0.0737, 0.9098], ["C", "2i", 0.0616, 0.1533, 0.8151], ["C", "2i", 0.1589, 0.9192, 0.0226], ["C", "2i", 0.1846, 0.9908, 0.9334], ["C", "2i", 0.1835, 0.4497, 0.1738], ["C", "2i", 0.3329, 0.5791, 0.0231], ["C", "2i", 0.3495, 0.4746, 0.0854], ["C", "2i", 0.4799, 0.6048, 0.9388], ["P", "2i", 0.1591, 0.9385, 0.3247], ["P", "2i", 0.325, 0.5327, 0.3303], ["O", "2i", 0.0793, 0.8532, 0.4128], ["O", "2i", 0.1056, 0.5256, 0.3975], ["O", "2i", 0.1892, 0.1058, 0.3609], ["O", "2i", 0.2626, 0.776, 0.6577], ["O", "2i", 0.422, 0.9223, 0.299], ["O", "2i", 0.4744, 0.436, 0.3726], ["O", "2i", 0.4958, 0.3076, 0.6445]], "relaxed_in": "r²SCAN+rVV10", "starting_structure": "a measured one from the Crystallography Open Database"}, "values": {"gap_slope_with_pressure_meV_per_GPa": -58.6, "gap_slope_with_log_volume_eV": 1.89, "least_direct_gap_slope_with_log_volume_eV": 2.04, "hydrostatic_bulk_modulus_GPa": 32.2}, "ground_state": {"method": "r²SCAN+rVV10", "program": "dft", "energy_above_hull_meV_per_atom": 94, "band_gap_eV": 4.13, "magnetic_order": "none"}, "notes_on_the_results": {"notes": ["With 2% less and more volume (steps of 0.02 in ln V), and the shape and atoms relaxed, the pressure changes by +0.67 and −0.62 GPa, which is a bulk modulus of 32.2 GPa. Each 1% of volume changes a by 0.35%, b by 0.24% and c by 0.28%, and the angles too.", "The r²SCAN+rVV10 gap changes by −39 meV when squeezed and by +37 meV when stretched, so dE/d ln V is 1.89 eV and dE/dP is −58.6 meV per GPa.", "The least direct gap changes by −42 meV when squeezed and by +39 meV when stretched, so its dE/d ln V is 2.04 eV and its dE/dP is −63.4 meV per GPa."]}, "run_times": {"this_property": ["r²SCAN+rVV10 relaxation in a fixed cell, 11 runs (58 atoms, 84 k-points): from 56 s (4 steps) to 2.7 min (9 steps) on 16 vCPUs (AMD EPYC), summing to 20 min.", "r²SCAN+rVV10 single point with band energies, 3 runs (58 atoms, 24 k-points): from 19 s (bands at 44 k-points) to 29 s (bands at 50 k-points) on 16 vCPUs (AMD EPYC), summing to 73 s.", "Together these used 5.6 vCPU-hours."]}}